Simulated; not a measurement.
{"formula": "Hf3VFe8", "space_group": "R3m", "property": "electric field gradients and quadrupole couplings", "method": {"name": "r²SCAN", "program": "dft", "known_error": "In our tests on 74 crystals, none a known magnet or with a U, 83 quadrupole couplings lay typically 10% from the measured ones, but small ones can be far off, and in four salts with nearly degenerate d orbitals Fe's Mössbauer splittings were mostly 1.6 to 3 times too large."}, "notes": ["The gradients are for atoms at rest. Vzz is the tensor's principal value of largest size. A coupling is the size of eQVzz/h, for the isotope's tabulated quadrupole moment Q (Stone, IAEA, INDC(NDS)-0833, 2021). A site's number counts its element's sites in the structure's order.", "Spin–orbit coupling is left out, which can move the gradients at and beside Hf. In our tests it moved some heavy elements' by next to nothing, and Bi's in Bi₂Se₃ by over half.", "The gradients are those of the magnetic state, whose order, uneven filling of the orbitals or slight distortion can give a site a gradient or an asymmetry that the structure's symmetry forbids. Where it makes a site's atoms differ, the largest is given. An NQR line leaves out the hyperfine field of that order, which would split it.", "The remaining notes are on the crystal's structure and ground state.", "r²SCAN puts the magnetic metals Cr, Fe and Co too low in energy beside many of their compounds, so one that has been made can seem unstable, most of all where that element is among its competing phases.", "r²SCAN can give a metal moments that are too large, or that the real one lacks, and can choose the wrong order."], "caution": "Some of these results are doubtful; see the notes after them.", "structure": {"cell": {"a": 4.926, "c": 24.103}, "sites": [["Hf", "3a", 0, 0, 0], ["Hf", "3a", 0, 0, 0.1264], ["Hf", "3a", 0, 0, 0.5042], ["V", "3a", 0, 0, 0.6278], ["Fe", "3a", 0, 0, 0.3143], ["Fe", "3a", 0, 0, 0.8148], ["Fe", "9b", 0.1665, 0.8335, 0.3972], ["Fe", "9b", 0.1672, 0.8328, 0.8987]], "relaxed_in": "r²SCAN", "starting_structure": "a calculated one from the Alexandria database"}, "values": {"sites": {"Hf1": {"Vzz_1e21_V_per_m2": -1.24, "asymmetry": 0.0, "isotope": "177Hf", "quadrupole_coupling_size_MHz": 101, "highest_NQR_line_MHz": 21.7}, "Hf2": {"Vzz_1e21_V_per_m2": 0.7, "asymmetry": 0.0, "isotope": "177Hf", "quadrupole_coupling_size_MHz": 57.0, "highest_NQR_line_MHz": 12.2}, "Hf3": {"Vzz_1e21_V_per_m2": 1.47, "asymmetry": 0.0, "isotope": "177Hf", "quadrupole_coupling_size_MHz": 120, "highest_NQR_line_MHz": 25.7}, "V": {"Vzz_1e21_V_per_m2": -0.09, "asymmetry": 0.0, "Vzz_axis": "along c (towards a neighbouring Hf)", "isotope": "51V", "quadrupole_coupling_size_MHz": 0.114, "highest_NQR_line_MHz": 0.024}, "Fe1": {"Vzz_1e21_V_per_m2": -6.56, "asymmetry": 0.0}, "Fe2": {"Vzz_1e21_V_per_m2": -4.9, "asymmetry": 0.0}, "Fe3": {"Vzz_1e21_V_per_m2": -5.66, "asymmetry": 0.17}, "Fe4": {"Vzz_1e21_V_per_m2": -6.13, "asymmetry": 0.1}}}, "ground_state": {"method": "r²SCAN", "program": "dft", "energy_above_hull_meV_per_atom": 42, "magnetic_order": "ferrimagnetic"}, "notes_on_the_results": {"notes": ["At V, a coarser mesh of k-points changes the gradient by 29%.", "By Löwdin's projections, V's d orbitals hold 3.80 electrons, and dxy + dx²−y² − (dxz + dyz)/2 − dz² is −0.01, with z along the axis of Vzz. These counts move charge from anions to cations, so they compare only between sites with like neighbours, and to about 0.03 electron. A positive imbalance makes Vzz more positive, but uneven p orbitals, which aren't counted, often outweigh it.", "At Hf1, Hf2, Hf3, Fe1, Fe2, Fe3 and Fe4, a coarser mesh of k-points may change the gradient by up to a quarter, or by 0.04 × 10²¹ V/m² where it is small."]}, "run_times": {"this_property": ["r²SCAN single point with electric field gradients, 2 runs (12 atoms, spin-polarised): 31 s (500 k-points) and 83 s (1,323 k-points) on 16 vCPUs (AMD EPYC).", "r²SCAN single point (12 atoms, 500 k-points, spin-polarised): 61 s on 16 vCPUs (AMD EPYC).", "Together these used 47 vCPU-minutes."]}}